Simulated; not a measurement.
{"formula": "Ta3B2", "space_group": "P4/mbm", "property": "dilute substitutional solute", "of": {"solute": "Al"}, "method": {"name": "r²SCAN supercell, relaxed in a fixed cell and corrected for its strain", "program": "dft", "known_error": "In pure non-magnetic metals, plain r²SCAN missed 22 measured heats of solution by 0.13 eV on average and up to 0.5, 32 changes of volume by 0.6 Å³ and up to 3.8, with transition metals' the worst, and 18 bindings with a vacancy by 0.07 eV and up to 0.2, and all three heats at saturation were 0.3 to 0.7 eV too high; no compound was checked."}, "notes": ["One atom of Al took the place of one of Ta or B in a supercell of 60 atoms that repeats every 9.3 Å, and the atoms were relaxed in the fixed cell. Each of three unlike sites was calculated.", "An element's sites are numbered in the order in which the structure lists them.", "The values leave out spin–orbit coupling."], "structure": {"cell": {"a": 6.183, "c": 3.286}, "sites": [["Ta", "2a", 0, 0, 0], ["Ta", "4h", 0.177, 0.677, 0.5], ["B", "4g", 0.3915, 0.8915, 0]], "relaxed_in": "r²SCAN", "starting_structure": "a calculated one from the Materials Project"}, "values": {"replaces": "Ta", "site": ["Ta", "2a", 0, 0, 0], "heat_of_solution_from_its_element_eV": 0.66, "chemical_potential_of_the_replaced_atom_for_that_heat_from_its_element_eV": -0.17, "heat_of_solution_at_saturation_eV": 1.22, "change_of_volume_Å3_per_solute_atom": -3.1}, "ground_state": {"method": "r²SCAN", "program": "dft", "energy_above_hull_meV_per_atom": 0, "magnetic_order": "none"}, "notes_on_the_results": {"notes": ["Its heat of solution on Ta1 is 0.66 eV, counted from fcc Al (space group Fm-3m). That is for the growth of the host that favours the solute most, with a chemical potential, counted from the element at 0 K, of −0.17 eV for Ta, in equilibrium with solid TaB from the Materials Project. The heat would be 0.66 eV on B and 2.55 eV on Ta2, in the growth that favours each. So those differences needn't be site preferences. The Al prefers the site of Ta1 to that of B by 0.26 eV where the host is grown poorest in Ta, and the site of B to that of Ta1 by 0.17 eV where it is poorest in B. At saturation the heat on Ta1 is 1.22 eV, with chemical potentials, counted from the elements at 0 K, of −0.56 eV for Al and −0.17 eV for Ta, in equilibrium with solid TaB from the Materials Project and solid Ta₂Al from the Materials Project. The higher the heat at saturation, the less dissolves.", "With the Al on Ta1, relaxing moves the nearest atoms: 4 B by 0.01 Å outwards; 8 Ta by 0.01 Å outwards. The Al stays on the site, and as nearest neighbours has 4 B at 2.52 Å and 8 Ta at 2.82 Å. By the cell's stress and the host's bulk modulus, each atom of Al would shrink the crystal by 3.1 Å³, or 25% of a mean atom's volume. This state has no moments, and no run started with one on the solute.", "On B the Al would change the volume by +10.3 Å³, and has 1 B at 2.08 Å. On Ta2 it would change the volume by −1.2 Å³, and has 6 B at 2.40 to 2.62 Å and 4 Ta at 2.81 Å.", "No site between the atoms was calculated. Each cell was relaxed again after the Al had been pushed 0.3 Å off its place, so that no symmetry could hold it. That gained no more than 0.02 eV. A lower form may still have been missed. Zero-point motion and the entropy of vibrations are left out."]}, "run_times": {"this_property": ["Choice of a supercell: 2 s on 16 vCPUs (Intel Xeon).", "r²SCAN single point, 9 runs: from 31 s (10 atoms, 1,080 k-points) to 4.3 min (60 atoms, 180 k-points) on 16 vCPUs (AMD EPYC), summing to 16 min.", "r²SCAN relaxation in a fixed cell, 9 runs (60 atoms, 24 k-points): from 23 s (4 steps) to 87 s (6 steps) on 16 vCPUs (AMD EPYC), summing to 9.1 min.", "Together these used 6.8 vCPU-hours.", "Its runs, timed or not, include those on the perfect crystal, but not any shared ones behind its elements' energies and its competing phases."]}}